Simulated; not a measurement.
{"formula": "CuZn5", "space_group": "Amm2", "property": "plasma frequency and Fermi velocity", "method": {"name": "r²SCAN", "program": "The DFT code and BoltzTraP2 26.3.1", "known_error": "In our tests on 28 metals, its plasma frequencies missed the measured ones by 13% in the median and were mostly too high, most of all in the magnets Fe and FeSn, at 1.7 and 2.6 times the measured."}, "notes": ["BoltzTraP2 interpolated the bands from 2937 irreducible k-points. The sums over the Fermi surface are at 300 K, without spin–orbit coupling. The plasma frequency is Drude's, unscreened. All electrons are taken to have one mean free path λ, which isn't calculated. Correlations that make electrons heavier are left out."], "caution": "The crystal's structure or ground state is in some doubt; see the notes after the results.", "structure": {"cell": {"a": 4.222, "b": 2.732, "c": 13.994}, "sites": [["Cu", "2a", 0, 0, 0], ["Zn", "2a", 0, 0, 0.3382], ["Zn", "2a", 0, 0, 0.6621], ["Zn", "2b", 0.5, 0, 0.2227], ["Zn", "2b", 0.5, 0, 0.5525], ["Zn", "2b", 0.5, 0, 0.8913]], "relaxed_in": "r²SCAN", "starting_structure": "a calculated one from the Alexandria database"}, "values": {"plasma_frequency_eV": 8.09, "rms_fermi_velocity_1e5_m_per_s": 13.6, "resistivity_times_mean_free_path_1e-16_ohm_m2": 10.5, "lowest_plasma_frequency_eV": 7.86, "highest_plasma_frequency_eV": 8.23, "resistivity_times_mean_free_path_along_best_axis_1e-16_ohm_m2": 10.2, "resistivity_times_mean_free_path_along_worst_axis_1e-16_ohm_m2": 10.9}, "ground_state": {"method": "r²SCAN", "program": "dft", "energy_above_hull_meV_per_atom": 7, "magnetic_order": "none"}, "notes_on_the_results": {"notes": ["The plasma frequency is 8.23 eV along c, 8.18 along a and 7.86 along b, with a root mean square of 8.09. On their own k-mesh, these sums have 0.18 states per eV and atom at the Fermi level.", "The resistivity times λ is 10.2 × 10⁻¹⁶ Ω m² along c, 10.5 along a and 10.9 along b, with a harmonic mean of 10.5.", "The remaining notes are on the crystal's structure and ground state.", "Another structure of this formula, one from OQMD in space group P-62m, lies 7 meV per atom below the crystal."]}, "run_times": {"this_property": ["r²SCAN single point with band energies, 4 runs (6 atoms, 560 k-points): from 29 s (bands at 170 k-points) to 70 s (bands at 320 k-points) on 4 vCPUs (Intel Xeon), summing to 3.2 min.", "r²SCAN single point with band energies, 3 runs (6 atoms, 560 k-points): from 6 s (bands at 425 k-points) to 33 s (bands at 2,937 k-points) on 16 vCPUs (AMD EPYC), summing to 57 s.", "BoltzTraP2, band interpolation and Boltzmann transport, 4 runs (6 atoms, 4 bands): from 11 s (425 irreducible k-points) to 73 s (2,937 irreducible k-points) on 4 vCPUs (AMD EPYC), summing to 1.8 min.", "Together these used 35 vCPU-minutes."]}}